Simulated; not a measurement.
{"fragment": "CO2", "formula": "CO2", "face": "θ-CuAl₂(001)", "about": "Part of a network of reactions for the thermal atomic layer deposition of CuAl2 on itself. The slab was cut from the crystal at rev-vdW-DF2's lattice (a = 6.044, c = 4.870 Å), and is 7.1 Å thick, with its lowest 55% of atoms held and Al outermost. In rev-vdW-DF2 it had the lowest surface energy of 29 endings of 9 low-index faces that aren't polar, each in its smallest cell, at chemical potentials midway between those of the film's equilibria with its two neighbouring solids. In rev-vdW-DF2's tests of this slab with Cl, CO and an adatom, a finer k-mesh than the energies' moved an energy of adsorption by up to 0.07 eV (5.8%), a wider cell (where the site was the same) by 0.02 eV (1.8%), and more held layers by 0.10 eV (8.0%), where the percentages are of those energies' mean size. The film is taken to be this form of the crystal, though it may grow in another, or be amorphous.", "method": "Plane-wave PAW DFT. rev-vdW-DF2 made the structures and vibrations, from starts that learned potentials proposed, and r²SCAN+rVV10, optB88-vdW and RPBE are single points on those structures. optB88-vdW is close kin to rev-vdW-DF2, so their agreement shows little, and RPBE has no dispersion, so it binds large fragments too weakly. A star marks what is adsorbed. Each fragment is alone in its cell on a clean face, where a film that grows is crowded and rough. Energies are electronic, with no zero-point energy unless they say so. The slab is Al64Cu24, with its lowest 48 atoms held, in a cell of 1.46 nm² by 22.5 Å, with a dipole correction. Its k-mesh is 3×3 for structures and 3×3 for energies, which are extrapolated from a Gaussian smearing of 0.2 eV. Each energy had a search for lower electronic states. rev-vdW-DF2's also tested for a magnet, and the other methods have spin only where it found one. Free molecules and solids were relaxed in rev-vdW-DF2 too, in cells and meshes of their own, and each method has one cutoff for them and the slab. Atoms count as bonded within 1.22 times the sum of their covalent radii plus 0.1 Å, and hollows of different stacking aren't told apart. Wavenumbers are with the slab held still, so by the reduced mass the stretch of a bond to one of its atoms is too low, by up to about half where that atom is much the lighter.", "search": "The learned potential PET-MAD relaxed 48 starts, which were made by docking it at random sites. It then tried 32 changes to the lowest. Another learned potential relaxed 48 more starts. DFT relaxed 2 of the proposed structures.", "known_errors": ["Against 9 binding energies of H, O and small molecules on Ru, Rh and Ir, derived from measurements, the mean absolute error was 0.33 eV (29% of the mean size) in rev-vdW-DF2, 0.49 (43%) in r²SCAN+rVV10, 0.33 (29%) in optB88-vdW and 0.29 (25%) in RPBE. In rev-vdW-DF2, all of them were too strong. RPBE's error is mostly that of NH₃ and two alkanes, which it binds too weakly or not at all. In rev-vdW-DF2, 7 differences between them of over 0.2 eV (0.61 on average) were 25% off, and 100% had the right sign. So rev-vdW-DF2 missed our pass mark (0.2 eV and 25%, with differences under 50% off and 85% right in sign). Trends between faces are barely tested. No measured case had a halogen, a precursor or a large ligand, or was on Mo or a compound.", "A random 75 early fragments were searched again, about three times as hard and from another seed. In rev-vdW-DF2 that found a state over 0.1 eV lower (3% of a mean formation energy) in 6 of them, by at most 0.8 eV. The larger ones among them had had about 50 to 65 starts on PET-MAD, where later ones have 112."], "first_starts_that_became_something_else_on_PET-MAD": {"CO* + O*": 14}, "adsorption_energy_eV": {"reaction": "CO2(g) → CO2*", "rev-vdW-DF2": -1.43, "r²SCAN+rVV10": -1.71, "optB88-vdW": -1.57, "RPBE": -0.69, "range": "1.02 eV, 76% of their mean size (0.28 eV without RPBE)", "signs": "agree"}, "formation_energy_eV": {"reaction": "2 H2O(g) + CH4(g) → CO2* + 4 H2(g)", "rev-vdW-DF2": 0.55, "r²SCAN+rVV10": 0.61, "optB88-vdW": 0.3, "RPBE": 1.33, "range": "1.03 eV, 148% of their mean size (0.31 eV without RPBE)", "signs": "agree"}, "desorption": {"about": "Whole, by detailed balance with an ideal gas, assuming that every collision sticks with no barrier, on 15 sites a nm². It may react sooner. The adsorbate's atoms vibrate harmonically on a rigid slab, with imaginary modes and those under 50 cm⁻¹ raised to that, which understates the entropy of what is loosely bound.", "°C": [200, 300, 400], "rev-vdW-DF2_zero_point_change_on_adsorbing_eV": 0.0, "free_energy_of_adsorption_at_10_Pa_eV": {"rev-vdW-DF2": [-0.24, 0.01, 0.26], "r²SCAN+rVV10": [-0.52, -0.27, -0.02], "optB88-vdW": [-0.38, -0.13, 0.12], "RPBE": [0.51, 0.76, 1.0]}, "log10_rate_constant_per_s": {"rev-vdW-DF2": [1.6, 4.2, 6.0], "r²SCAN+rVV10": [-1.4, 1.7, 3.9], "optB88-vdW": [0.1, 2.9, 4.9], "RPBE": [9.5, 10.7, 11.5], "range": [10.9, 9.0, 7.6], "range_without_RPBE": [3.0, 2.5, 2.1]}}, "in_rev-vdW-DF2": {"bonded": "O to 1 Al (×2); C to 1 Al", "bonds_to_the_slab_Å": {"O1–Al(s)": [1.87], "C2–Al(s)": [2.05], "O3–Al(s)": [1.84]}, "own_bonds_Å": {"O1–C2": 1.29, "C2–O3": 1.31}, "bader_charge_e": -1.83, "bader_charges_e": {"O1": -1.33, "C2": 0.85, "O3": -1.35}, "work_function_eV": {"clean": 4.06, "with_it": 4.19}, "largest_move_of_a_slab_atom_Å": 0.7, "wavenumbers_cm-1": "125 218 242 333 386 494 731 1157 1273", "poses_and_their_eV_above_it_on_the_structures_mesh": [["O to 1 Al (×2); C to 1 Al", 0.0], ["O to 1 Al (×2); C to 1 Al", 0.03]], "structure_Å": "O1 0.00 0.00 1.77; C2 0.74 -1.02 1.47; O3 2.03 -0.88 1.57; Al(s) -0.70 0.81 0.24; Al(s) 0.03 -2.51 0.25; Al(s) 2.82 0.14 0.26"}, "run_times": ["a search for a fragment's poses with the learned potential PET-MAD (91 atoms): 268 s on 16 vCPUs (AMD EPYC).", "relaxations with a learned potential, and not DFT (91 atoms): 8 s on one shared H100.", "rev-vdW-DF2 relaxation of a slab, 3 runs (88 to 91 atoms): 45 to 80 s each on 16 vCPUs (AMD EPYC).", "rev-vdW-DF2 single point on a slab, with a search for lower electronic states, 3 runs (88 to 91 atoms): 23 to 221 s each on 16 vCPUs (AMD EPYC).", "r²SCAN+rVV10 single point on a slab, with a search for lower electronic states, 2 runs (88 to 91 atoms): 96 to 118 s each on 16 vCPUs (AMD EPYC).", "optB88-vdW single point on a slab, with a search for lower electronic states, 2 runs (88 to 91 atoms): 29 to 41 s each on 16 vCPUs (AMD EPYC).", "RPBE single point on a slab, with a search for lower electronic states, 2 runs (88 to 91 atoms): 28 to 38 s each on 16 vCPUs (AMD EPYC).", "rev-vdW-DF2 force constants of an adsorbate by finite differences in the DFT code (91 atoms): 370 s on 16 vCPUs (AMD EPYC)."]}